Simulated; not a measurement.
{"formula": "MgCd7Te8", "space_group": "F-43m", "property": "barrier to an ion's migration", "of": {"ion": "Mg", "charge": 2, "mechanism": "vacancy", "path": "the easiest"}, "method": {"name": "HSE06 in a supercell, on paths from nudged elastic bands in the learned potential PET-MAD", "program": "The DFT code, with UPET 0.3.1 and ASE 3.30 for the paths", "known_error": "In our tests on 21 barriers of charged defects in insulators, nearly all of them vacancies, HSE06 missed the measured one by 0.16 eV on average and was too low in 17, where r²SCAN missed by 0.13 eV."}, "notes": ["The barrier is the least energy, above the lowest form of one isolated vacancy, at which the hops that were found join into an endless path. The energy to make the vacancy, its binding to other defects, and zero-point motion are left out.", "The potential's own values and the size corrections come from structures that the learned potential PET-MAD relaxed and DFT didn't. The potential was trained on r²SCAN, and has no notion of charge.", "Each energy has its own size correction, for the strain between the defect and its periodic copies, which the potential finds in a cell of 256 atoms. By a sum over point charges, the charge's interaction with its copies makes the barrier too high by about 1.1 eV divided by the static permittivity, which wasn't calculated.", "HSE06 samples the supercell's whole zone with one special k-point.", "The search follows a limited number of forms and hops, and can miss a lower path.", "Fixed settings of the search for hops, unless a run says otherwise: BFGS relaxes the defect's forms to 0.015 eV/Å or for 150 steps, whichever comes first. A band starts with 5 to 9 images between its ends, and has springs of 1 eV/Å² and the improved tangent. FIRE moves it to 0.3 eV/Å or for 25 steps, and then, with its top image climbing and looser limits for the others, to 0.04 eV/Å or for 80 steps. A band that passes a resting place is split there. A top image that hasn't settled is then moved on its own, by BFGS. A hop is given up if its ends relax to other places, if over 0.12 eV/Å is left on its top image, or if an atom jumps over 2.2 Å between images. In a larger cell BFGS relaxes each form and saddle to 0.01 eV/Å or for 110 steps, with a saddle kept from moving along its band. Any band still running 120 minutes into the search is stopped, and so is any relaxation at 180 minutes.", "Fixed settings of DFT's correction of a hop: it takes up to 10 quasi-Newton steps, which start from the potential's force constants and move no atom over 0.2 Å. They end once the next is predicted to change the energy by under 0.02 eV, or 0.06 after the last that is allowed, and that change is added. A saddle whose first forces reach 0.15 eV/Å (rms) is also tested by a step off it, if any step is left. HSE06 takes its own such steps after the semilocal functional's, from that one's geometry and force constants wherever it has settled the cell.", "The values leave out spin–orbit coupling.", "The remaining notes are on the crystal's structure and ground state.", "The gap in r²SCAN+rVV10 is typically 20 to 30% too narrow, by our tests.", "With spin–orbit coupling a gap in r²SCAN+rVV10 is usually too narrow, so it needn't be nearer the real one than the gap without."], "caution": "Some of these results are doubtful; see the notes after them.", "structure": {"cell": {"a": 13.013}, "sites": [["Mg", "4a", 0, 0, 0], ["Cd", "4b", 0.5, 0.5, 0.5], ["Cd", "24g", 0.0007, 0.25, 0.25], ["Te", "16e", 0.1236, 0.1236, 0.1236], ["Te", "16e", 0.625, 0.625, 0.625]], "relaxed_in": "r²SCAN+rVV10", "starting_structure": "an ordered model of a disordered alloy, made by putting other elements into a structure from the Materials Project or the Crystallography Open Database and relaxing it with the learned potential PET-OMat"}, "values": {"barrier_by_its_own_sites_alone_eV": 2.12, "path_crosses_the_crystal": "in all three directions", "hops_calculated_in_DFT": [{"between": "two Mg sites", "length_Å": 9.2, "direction": "along ⟨110⟩", "saddle_above_the_lowest_form_eV": 2.12}], "neighbours_of_the_moving_ion": {"at_the_limiting_saddle": "3 Te at 2.70 to 2.75 Å and 3 Cd at 3.14 to 3.24 Å", "nearest_other_atom_there": "Te at 4.03 Å", "nearest_Te_there_had_they_not_moved": "2.63 to 2.78 Å", "nearest_Te_when_it_is_on_its_lattice_site": "4 at 2.79 Å"}, "size_correction_in_the_barrier_eV": -0.05, "by_the_learned_potential_alone": {"barrier_by_its_own_sites_alone_eV": 2.1, "energies_along_the_limiting_hop_without_size_correction_eV": [0.0, 0.68, 1.33, 1.74, 2.15, 1.75, 2.14, 1.75, 1.36, 0.76, 0.0], "limiting_hop_bows_by_Å": 3.1}}, "ground_state": {"method": "r²SCAN+rVV10", "program": "dft", "energy_above_hull_meV_per_atom": 1, "magnetic_order": "none"}, "notes_on_the_results": {"notes": ["Only hops between Mg's own sites were tried, and the limiting one is 9.20 Å long, while Cd has like sites 4.60 Å from them. A path by way of those is probably lower, so this needn't be Mg's real barrier. In three zinc-blende alloys, an ion's barrier by such long hops was 1.7 to 2.3 times that by short ones, at a composition where it had most of the sites.", "The supercell has 64 atoms and repeats every 13.0 Å, with the crystal's lattice held. The vacancy is made by removing Mg²⁺, against a uniform background charge, so no polaron goes with it. The lattice is r²SCAN+rVV10's, and HSE06's own could give another barrier. Nothing is added to HSE06 for the dispersion forces that the ground state's method has. The potential has no notion of charge, so its own energies may be those of another charge.", "For the vacancy, DFT's energy is that of a structure which the potential relaxed and DFT didn't, since DFT's forces on it were already small. As the potential relaxes it, the path of the 2.12 eV hop bows 3.1 Å, so there may be other ways between its ends, which weren't followed.", "In the potential, and before any correction for the cell's size, the limiting hop has a resting place on the way, 0.39 eV below the saddle.", "For comparison, r²SCAN+rVV10 by the DFT code puts the limiting saddle 1.99 eV above the same form of the vacancy, with the same correction for the cell's size, where HSE06 has 2.12. The semilocal functional's forces were already small for the vacancy, which it left as the potential had relaxed it.", "On the vacancy as the potential had relaxed it, HSE06 found forces of 0.04 eV/Å (rms), so small that the gain from relaxing was only estimated. On the saddle as r²SCAN+rVV10 had relaxed it, HSE06 found forces of 0.03 eV/Å (rms), so small that the gain from relaxing was only estimated.", "In the supercell the potential has 2.15 eV for the saddle that limits its own easiest path, and on the same structures, with no atom moved, a second potential, PET-OMat, has 1.80 eV.", "The remaining notes are on the crystal's structure and ground state.", "The ground state's band edges weren't searched for again with spin–orbit coupling, so its gap with that may be too wide."]}, "run_times": {"this_property": ["HSE06 single point (16 atoms, 2×2×2 k-mesh): 15 s on 16 vCPUs (AMD EPYC).", "HSE06 single point, 2 runs (63 atoms, 1 k-point, charged cell): 69 to 74 s each on 32 vCPUs (AMD EPYC).", "r²SCAN+rVV10 single point (16 atoms, 2×2×2 k-mesh): 19 s on 4 vCPUs (Intel Xeon).", "r²SCAN+rVV10 single point, 3 runs (63 atoms, 1 k-point, charged cell): 20 to 23 s each on 16 vCPUs (AMD EPYC), summing to 64 s.", "The learned potential PET-MAD, relaxations and nudged elastic bands for a vacancy's hops (63 atoms, at least 1 path, minima and saddles relaxed again with 255 atoms): 4.7 min on 16 vCPUs (AMD EPYC).", "The learned potential PET-MAD, finite-difference Hessian to precondition DFT's steps, 2 runs (63 atoms): 37 to 38 s each on 4 vCPUs (Intel Xeon).", "Together these used 3.0 vCPU-hours."]}}